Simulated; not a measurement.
{"formula": "K2LaPrO4", "space_group": "P2/m", "property": "effective masses", "method": {"name": "r²SCAN without spin–orbit coupling or phonons, as the bare bands' conductivity masses, averaged over each edge's carriers at 300 K", "program": "Our DFT code and BoltzTraP2 26.3.1", "known_error": "We have no test with 4f electrons in the core, and in our tests against HSE06 with spin–orbit coupling, r²SCAN's mean masses were 8% off for the electrons of 12 semiconductors and 13% off for the holes of nine, which were mostly too light."}, "notes": ["A carrier's mass is the harmonic mean over directions.", "The distance to the next band is the least at one k-point, among the states within 0.1 eV of the edge.", "Real 4f levels, which are left out, can lie within the gap, and then take the place of a band edge.", "Coordinates of k are in the reciprocal axes of the conventional cell.", "The remaining notes are on the crystal's structure and ground state.", "Pr is calculated as trivalent, with its 4f electrons held in the core, so their moment and levels are left out. Its PAW file is pslibrary's, regenerated with an added f projector that was set by agreement with VASP.", "Pr's filled 4f level can really lie above the anions' bands, and narrow the gap greatly.", "The gap in r²SCAN is usually too narrow, unless a real 4f level lies inside it."], "structure": {"cell": {"a": 6.39, "b": 3.689, "c": 6.589, "beta": 108.87}, "sites": [["K", "1a", 0, 0, 0], ["K", "1e", 0.5, 0.5, 0], ["La", "1f", 0, 0.5, 0.5], ["Pr", "1g", 0.5, 0, 0.5], ["O", "2m", 0.2329, 0, 0.6937], ["O", "2n", 0.2701, 0.5, 0.3053]], "relaxed_in": "r²SCAN", "starting_structure": "a calculated one from the Alexandria database"}, "values": {"electron_mass_mₑ": 0.81, "electron_masses_by_direction_mₑ": {"at 3° from c": 0.72, "at 3° from the normal to the bc plane": 0.86, "along b": 0.87}, "electron_density_of_states_mass_mₑ": 1.0, "effective_density_of_conduction_states_at_300_K_per_cm3": 2.6e+19, "conduction_bottom_at": "zone-boundary point k = (0.5, 0.5, −0.5)", "distance_to_the_next_conduction_band_eV": 0.07, "hole_mass_mₑ": 1.8, "hole_masses_by_direction_mₑ": {"at 2° from a": 1.0, "along b": 1.8, "at 2° from the normal to the ab plane": 6.4}, "hole_density_of_states_mass_mₑ": 2.0, "effective_density_of_valence_states_at_300_K_per_cm3": 7.3e+19, "valence_top_at": "zone-boundary point k = (0.5, 0.5, −0.5)", "distance_to_the_next_valence_band_eV": 0.06}, "ground_state": {"method": "r²SCAN", "program": "our DFT code", "energy_above_hull_meV_per_atom": 0, "magnetic_order_without_4f_moments": "none"}, "run_times": {"this_property": ["Our DFT code, r²SCAN single point with band energies (8 atoms, 54 k-points, bands at 110 k-points): 17 s on 4 vCPUs (Intel Xeon).", "Our DFT code, r²SCAN single point with band energies, 4 runs (8 atoms, 54 k-points): from 7 s (bands at 255 k-points) to 13 s (bands at 320 k-points) on 16 vCPUs (Intel Xeon), summing to 37 s.", "BoltzTraP2, band interpolation and Boltzmann transport (8 atoms, 8 bands, 611 irreducible k-points): 10 s on 4 vCPUs (AMD EPYC).", "Together these used 12 vCPU-minutes."]}}